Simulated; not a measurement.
{"material": "amorphous Ge₂₁Sb₆Se₇₃", "nominal_atomic_percent": {"Ge": 21.0, "Sb": 6.0, "Se": 73.0}, "how_its_cells_were_made": "A learned potential (a NEP) cooled 6 melts of about 100 atoms (starting temperature 1200 K) at 0.7 K/ps, under 0.3 GPa, and another, PET-MAD, annealed them. VASP, in r²SCAN+rVV10 without spin, then relaxed each glass's atoms and volume at 0 K. The melts were cooled under a load, which was chosen to bring six trial glasses near their measured densities. So fast a quench leaves more disorder than a real glass has, and the composition may really crystallise or unmix.", "cell": "Number 5 of 6. One cell's values scatter about the glass's.", "atoms_in_the_cell": {"Ge": 21, "Sb": 6, "Se": 73}, "structure": {"method": "A learned potential's quench, last relaxed in r²SCAN+rVV10 by our DFT code.", "cubic_cell_side_angstrom": 14.509, "positions_angstrom": {"Ge": [[8.91, 14.25, 4.62], [12.8, 8.17, 11.69], [2.34, 9.56, 9.6], [3.56, 8.75, 5.58], [2.51, 6.8, 12.31], [5.23, 3.6, 9.31], [8.19, 11.15, 11.8], [3.1, 1.01, 9.34], [10.0, 8.33, 12.93], [11.18, 1.1, 13.22], [1.46, 14.51, 6.6], [1.17, 10.08, 12.92], [2.79, 5.04, 1.01], [13.6, 11.36, 3.31], [2.17, 14.44, 0.67], [13.84, 4.58, 2.03], [12.6, 5.84, 4.58], [8.89, 0.25, 1.16], [5.32, 6.67, 2.05], [11.08, 1.63, 7.07], [1.04, 11.07, 6.32]], "Sb": [[11.39, 7.04, 7.47], [7.85, 14.05, 10.2], [7.8, 8.5, 3.19], [5.16, 7.37, 8.37], [7.63, 1.77, 7.25], [8.45, 9.81, 8.43]], "Se": [[9.89, 1.25, 3.07], [11.85, 9.71, 3.33], [11.95, 9.61, 7.06], [9.13, 10.37, 13.82], [9.84, 7.32, 1.87], [14.07, 13.75, 12.74], [3.31, 1.43, 7.02], [9.57, 3.17, 6.12], [10.63, 10.3, 5.26], [12.26, 2.03, 0.59], [1.03, 7.91, 13.78], [1.95, 4.69, 13.27], [1.83, 7.27, 10.01], [5.19, 1.5, 10.41], [9.68, 12.16, 10.23], [0.43, 10.52, 8.58], [13.64, 12.19, 5.55], [3.71, 6.53, 6.35], [4.84, 7.22, 12.63], [13.78, 6.84, 2.75], [1.46, 3.52, 2.25], [6.79, 4.92, 10.48], [2.22, 13.39, 9.79], [12.46, 3.63, 3.71], [13.77, 10.36, 11.54], [10.62, 1.97, 9.44], [8.13, 2.26, 0.06], [10.42, 6.6, 5.11], [12.66, 0.58, 11.41], [5.61, 4.99, 12.55], [2.98, 7.12, 2.17], [7.04, 9.43, 10.59], [7.21, 11.69, 7.06], [1.2, 9.04, 5.09], [10.38, 4.35, 9.4], [8.93, 5.64, 0.55], [13.38, 2.24, 7.1], [7.4, 7.71, 7.18], [0.29, 14.16, 8.67], [5.34, 0.07, 0.07], [3.14, 10.52, 11.65], [14.46, 1.32, 5.22], [4.88, 9.87, 4.2], [3.88, 1.42, 1.39], [12.76, 4.27, 14.46], [6.05, 12.87, 8.68], [6.75, 0.54, 5.19], [1.72, 2.72, 10.26], [10.37, 13.94, 6.55], [13.22, 13.37, 2.06], [13.66, 6.07, 6.68], [5.11, 4.49, 1.08], [10.43, 13.61, 14.26], [6.34, 8.53, 1.04], [8.36, 6.65, 12.97], [0.81, 14.24, 2.64], [10.7, 8.68, 10.69], [11.57, 4.95, 11.32], [13.55, 6.11, 10.62], [3.68, 12.68, 0.15], [1.09, 11.53, 0.3], [4.11, 9.84, 7.97], [1.11, 10.29, 2.5], [8.7, 12.2, 3.5], [9.18, 2.18, 12.46], [7.14, 13.31, 1.88], [5.95, 3.72, 7.05], [2.96, 4.38, 9.17], [2.78, 12.61, 5.94], [1.18, 0.9, 13.26], [6.76, 12.96, 12.33], [6.69, 6.29, 3.92], [12.08, 7.8, 13.93]]}}, "density": {"method": "The volume that VASP's r²SCAN+rVV10 gave after the learned potential's quench.", "known_error": "It was about 4% under the measured density in 32 chalcogenide glasses and films.", "g_per_cm3": 4.36}, "thermal_conductivity": {"method": "Calculated by the harmonic theory of Allen and Feldman, in r²SCAN+rVV10 without spin, by our plane-wave PAW DFT code. That relaxed the cell's atoms again at its volume, to 0.003 eV/Å, and found its force constants by perturbation theory, at 300 eV and Γ. They were interpolated to 4×4×4 wavevectors, with the long-ranged forces of the Born charges. A mode's diffusivity sums its couplings to the others by the heat flux, and we gave that sum's delta function a Gaussian's standard deviation of 0.37 meV, which is four spacings of the lower half of the modes. The modes have Bose–Einstein statistics, and the structure is frozen at every temperature. Anharmonicity, the long free paths of sound waves, any electrons' heat and a film's interfaces are left out.", "known_error": "It usually reads low, and it failed its check on changes. For about 35 chalcogenide glasses and films at room temperature, it gave a median of about 0.75 of the measured value, and 0.6 to 1.15 for eight in ten. Most bulk selenides read about 0.7, as did Ge₂Sb₂Te₅, the best-measured film, while one laboratory's films and two Te-rich glasses mostly read high. It followed the changes among bulk Ge–Ga–Se glasses, but among like tellurides it did worse than assuming none. Other temperatures are unchecked, and many such glasses soften or crystallise below 600 K.", "cautions": ["Some of these results are doubtful; see the notes after them."], "at_300_k_w_per_m_k": 0.137, "along_x_y_and_z_at_300_k_w_per_m_k": [0.148, 0.12, 0.142], "by_temperature_w_per_m_k": {"100 K": 0.124, "150 K": 0.131, "200 K": 0.134, "250 K": 0.136, "300 K": 0.137, "400 K": 0.138, "500 K": 0.138, "600 K": 0.138}, "notes_on_the_results": {"cautions": ["In this cell, some interpolated modes away from Γ are imaginary, and are left out."]}}, "dielectric_response": {"method": "Perturbation theory in r²SCAN+rVV10 by our DFT code, on one shifted k-point, with the ions' part from the harmonic modes at Γ. One soft mode can dominate that part in a cell.", "known_error": "These weren't checked against measurements, and defect levels in a quenched cell's gap can inflate them. In 99 chalcogenide cells the electronic constant was a median 6% above that of a method in VASP, and the static one 9%.", "electronic_dielectric_constant": 7.25, "static_dielectric_constant": 11.5, "mean_born_charges_e": {"Ge": 2.44, "Sb": 2.34, "Se": -0.89}}, "run_times": ["r²SCAN+rVV10 relaxation, perturbation theory with a field and Allen–Feldman sums in our DFT code (100 atoms): 1,127 s on 16 vCPUs (AMD EPYC)."]}